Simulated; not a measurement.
{"material": "Ag(111) on RuSi(110) (caesium chloride structure)", "family": "metal films on silicides and a germanide", "design": {"metal": "Ag(111)", "substrate": "RuSi(110)"}, "interface": "Ag(111) on RuSi(110) (caesium chloride structure)", "metal_structure": "fcc", "model": "A clean film on a clean face, at 0 K. It is strained to a common cell with at least six of its atoms to a layer, and never to a smaller one or a multiple of that, even where the two lattices match, so it usually meets the face at many different sites. The work of adhesion is the work to part them, or twice the metal's surface energy if that is less. The contact angle follows from it by the Young–Dupré equation.", "method": "r²SCAN+rVV10 with PAW at 450 eV, in the DFT code. The learned potential PET-MAD searched for the face's reconstruction and the film's placing, and DFT relaxed the lowest that it found, with the ceramic's lower half held and the film's outer layers rigid. There is no dipole correction. Each material's crystal and surface energy, and an insulator's band edges, were calculated once beforehand, and aren't among this design's timed runs.", "check_against_measurements": {"summary": "No measurement of wetting was found for these crystals, so the values are unchecked. On insulating oxides and halides, the same method's changes were 0.73 J/m² off, against 0.84 for predicting none.", "properties": {}}, "work_of_adhesion_J_per_m2": 2.35, "work_to_part_J_per_m2": 2.35, "work_to_part_before_sides_relax_J_per_m2": 2.4, "work_to_part_by_PET_MAD_J_per_m2": 1.84, "given_back_as_sides_relax_J_per_m2": {"film": 0.02, "ceramic": 0.03}, "contact_angle_degrees": 26, "metal_surface_energy_J_per_m2": 1.24, "ceramic_surface_energy_mean_of_both_faces_J_per_m2": 2.08, "first_layer_above_highest_ceramic_atom_angstrom": 2.41, "first_layer_to_nearest_ceramic_atom": {"Ag–Si": {"least_angstrom": 2.54, "mean_angstrom": 2.83, "film_atoms": 10, "film_atoms_near_the_least": 6, "near_means_within_angstrom": 0.35}, "Ag–Ru": {"least_angstrom": 2.74, "mean_angstrom": 2.91, "film_atoms": 10, "film_atoms_near_the_least": 9, "near_means_within_angstrom": 0.35}}, "in_the_top_angstrom_of_a_cell_of_the_bare_face": "1 Si and 1 Ru", "area_angstrom2": 71.8, "film_principal_strains": [0.0092, -0.0112], "angle_as_laid_between_film_shortest_in_plane_bond_and_face_shortest_repeat_degrees": 25.2, "k_mesh": [5, 2, 1], "crystals": ["RuSi is indexed in Pm-3m, with a = 2.908 Å, as DFT relaxed it. It started from the Materials Project's entry mp-381, which PET-MAD relaxed first."], "structure_relaxed_by_PET_MAD": {"cell_angstrom": [[-4.113, 2.908, 0.0], [-8.225, -11.632, 0.0], [0.0, 0.0, 26.809]], "elements": ["Si", "Si", "Si", "Si", "Si", "Si", "Ru", "Ru", "Ru", "Ru", "Ru", "Ru", "Si", "Si", "Si", "Si", "Si", "Si", "Ru", "Ru", "Ru", "Ru", "Ru", "Ru", "Si", "Si", "Si", "Si", "Si", "Si", "Ru", "Ru", "Ru", "Ru", "Ru", "Ru", "Si", "Si", "Si", "Si", "Si", "Si", "Ru", "Ru", "Ru", "Ru", "Ru", "Ru", "Ag", "Ag", "Ag", "Ag", "Ag", "Ag", "Ag", "Ag", "Ag", "Ag", "Ag", "Ag", "Ag", "Ag", "Ag", "Ag", "Ag", "Ag", "Ag", "Ag", "Ag", "Ag", "Ag", "Ag", "Ag", "Ag", "Ag", "Ag", "Ag", "Ag", "Ag", "Ag", "Ag", "Ag", "Ag", "Ag", "Ag", "Ag", "Ag", "Ag"], "positions_angstrom": [[-10.279, -7.267, 5.5], [-6.166, -4.359, 5.5], [-6.166, -7.267, 5.5], [-6.166, -1.45, 5.5], [-10.279, -10.175, 5.5], [-2.054, -1.45, 5.5], [-8.225, -8.726, 5.63], [-8.225, -2.909, 5.63], [-8.225, -5.818, 5.63], [-4.112, -2.909, 5.63], [-4.112, 2.907, 5.63], [-4.112, -0.001, 5.63], [-8.225, -7.27, 7.602], [-4.113, -4.362, 7.602], [-8.225, -4.362, 7.602], [-4.113, -1.454, 7.602], [-8.225, -10.178, 7.602], [-4.113, 1.454, 7.602], [-10.282, -8.724, 7.602], [-6.169, -5.816, 7.602], [-6.169, -8.724, 7.602], [-6.169, -2.908, 7.602], [-2.056, -0.0, 7.602], [-2.056, -2.908, 7.602], [-10.286, -7.269, 9.714], [-6.159, -4.364, 9.709], [-6.168, -7.276, 9.679], [-6.172, -1.458, 9.708], [-2.057, 1.467, 9.693], [-2.064, -1.454, 9.703], [-8.226, -8.72, 9.63], [-4.108, -5.819, 9.627], [-8.229, -5.816, 9.622], [-4.118, -2.905, 9.616], [0.004, 0.003, 9.621], [-4.116, 0.006, 9.625], [-8.282, -7.264, 11.685], [-4.118, -4.417, 11.765], [-8.175, -4.339, 11.666], [-4.116, -1.368, 11.74], [-8.182, -10.175, 11.71], [-4.139, 1.405, 11.693], [-10.293, -8.72, 11.673], [-6.174, -5.847, 11.644], [-10.279, -5.793, 11.665], [-6.131, -2.921, 11.667], [-2.034, 0.022, 11.639], [-6.214, 0.003, 11.649], [-5.367, -0.112, 14.279], [-2.51, -0.443, 14.301], [-7.101, -2.365, 14.235], [-4.164, -2.696, 14.026], [-8.729, -4.729, 14.116], [-5.859, -4.935, 14.238], [-10.312, -7.128, 14.167], [-7.425, -7.357, 14.099], [-11.966, -9.431, 14.103], [-9.099, -9.749, 14.123], [-2.661, -2.064, 16.592], [-3.872, 0.582, 16.597], [-4.307, -4.352, 16.576], [-5.512, -1.774, 16.573], [-5.948, -6.69, 16.545], [-7.208, -4.067, 16.58], [-7.577, -9.015, 16.522], [-8.81, -6.401, 16.529], [-9.19, -11.349, 16.569], [-10.444, -8.738, 16.537], [-4.002, -1.086, 18.956], [-1.123, -1.377, 18.956], [-5.647, -3.413, 18.956], [-2.768, -3.704, 18.956], [-7.292, -5.739, 18.956], [-4.414, -6.03, 18.956], [-8.938, -8.066, 18.956], [-6.059, -8.357, 18.956], [-10.583, -10.392, 18.956], [-7.704, -10.683, 18.956], [-5.373, -0.117, 21.309], [-2.494, -0.408, 21.309], [-7.018, -2.443, 21.309], [-4.139, -2.734, 21.309], [-8.663, -4.77, 21.309], [-5.784, -5.061, 21.309], [-10.308, -7.096, 21.309], [-7.43, -7.387, 21.309], [-11.954, -9.423, 21.309], [-9.075, -9.714, 21.309]]}, "structure_relaxed_by_DFT": {"cell_angstrom": [[-4.113, 2.908, 0.0], [-8.225, -11.632, 0.0], [0.0, 0.0, 26.809]], "elements": ["Si", "Si", "Si", "Si", "Si", "Si", "Ru", "Ru", "Ru", "Ru", "Ru", "Ru", "Si", "Si", "Si", "Si", "Si", "Si", "Ru", "Ru", "Ru", "Ru", "Ru", "Ru", "Si", "Si", "Si", "Si", "Si", "Si", "Ru", "Ru", "Ru", "Ru", "Ru", "Ru", "Si", "Si", "Si", "Si", "Si", "Si", "Ru", "Ru", "Ru", "Ru", "Ru", "Ru", "Ag", "Ag", "Ag", "Ag", "Ag", "Ag", "Ag", "Ag", "Ag", "Ag", "Ag", "Ag", "Ag", "Ag", "Ag", "Ag", "Ag", "Ag", "Ag", "Ag", "Ag", "Ag", "Ag", "Ag", "Ag", "Ag", "Ag", "Ag", "Ag", "Ag", "Ag", "Ag", "Ag", "Ag", "Ag", "Ag", "Ag", "Ag", "Ag", "Ag"], "positions_angstrom": [[-10.279, -7.267, 5.5], [-6.166, -4.359, 5.5], [-6.166, -7.267, 5.5], [-6.166, -1.45, 5.5], [-10.279, -10.175, 5.5], [-2.054, -1.45, 5.5], [-8.225, -8.726, 5.63], [-8.225, -2.909, 5.63], [-8.225, -5.818, 5.63], [-4.112, -2.909, 5.63], [-4.112, 2.907, 5.63], [-4.112, -0.001, 5.63], [-8.225, -7.27, 7.602], [-4.113, -4.362, 7.602], [-8.225, -4.362, 7.602], [-4.113, -1.454, 7.602], [-8.225, -10.178, 7.602], [-4.113, 1.454, 7.602], [-10.282, -8.724, 7.602], [-6.169, -5.816, 7.602], [-6.169, -8.724, 7.602], [-6.169, -2.908, 7.602], [-2.056, 0.0, 7.602], [-2.056, -2.908, 7.602], [-10.286, -7.267, 9.676], [-6.158, -4.363, 9.666], [-6.169, -7.273, 9.652], [-6.17, -1.457, 9.666], [-2.056, 1.466, 9.658], [-2.062, -1.452, 9.659], [-8.228, -8.72, 9.622], [-4.106, -5.819, 9.619], [-8.23, -5.817, 9.607], [-4.117, -2.907, 9.602], [0.008, 0.006, 9.604], [-4.116, 0.006, 9.617], [-8.269, -7.271, 11.677], [-4.117, -4.394, 11.738], [-8.19, -4.343, 11.664], [-4.116, -1.401, 11.708], [-8.195, -10.171, 11.708], [-4.128, 1.42, 11.681], [-10.3, -8.731, 11.644], [-6.177, -5.835, 11.614], [-10.274, -5.791, 11.637], [-6.137, -2.91, 11.632], [-2.035, 0.012, 11.605], [-6.203, 0.002, 11.616], [-5.384, -0.105, 14.239], [-2.526, -0.427, 14.261], [-7.101, -2.381, 14.192], [-4.176, -2.706, 13.997], [-8.752, -4.728, 14.112], [-5.87, -4.961, 14.219], [-10.334, -7.111, 14.157], [-7.44, -7.362, 14.098], [-11.976, -9.418, 14.091], [-9.121, -9.724, 14.125], [-2.673, -2.066, 16.526], [-3.884, 0.58, 16.542], [-4.304, -4.357, 16.515], [-5.51, -1.779, 16.506], [-5.955, -6.69, 16.505], [-7.219, -4.065, 16.526], [-7.591, -9.014, 16.489], [-8.814, -6.402, 16.487], [-9.194, -11.356, 16.516], [-10.456, -8.739, 16.495], [-3.992, -1.09, 18.864], [-1.113, -1.381, 18.864], [-5.637, -3.416, 18.864], [-2.758, -3.707, 18.864], [-7.282, -5.743, 18.864], [-4.403, -6.034, 18.864], [-8.927, -8.07, 18.864], [-6.048, -8.36, 18.864], [-10.572, -10.396, 18.864], [-7.693, -10.687, 18.864], [-5.362, -0.12, 21.216], [-2.484, -0.411, 21.216], [-7.008, -2.447, 21.216], [-4.129, -2.738, 21.216], [-8.653, -4.774, 21.216], [-5.774, -5.064, 21.216], [-10.298, -7.1, 21.216], [-7.419, -7.391, 21.216], [-11.943, -9.426, 21.216], [-9.064, -9.717, 21.216]]}, "run_times": ["search of a film's placings with PET-MAD (88 atoms): 50 s on 16 vCPUs (AMD EPYC).", "r²SCAN+rVV10 relaxation of a slab, 5 runs (40 to 88 atoms): 48 to 187 s each on 16 vCPUs (AMD EPYC, Intel Xeon)."]}